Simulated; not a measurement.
{"formula": "BaB2S4", "space_group": "Cc", "property": "second-order optical susceptibility", "method": {"name": "r²SCAN perturbation theory to third order, for the electrons at low frequency with the ions held", "program": "The DFT code, with our own scripts for the figures over directions", "known_error": "In our tests on 17 crystals with gaps over 1.5 eV in r²SCAN, a main entry was typically 15% from the one measured with infrared light and at worst 3 times it, in NaNO₂, and small entries were far rougher."}, "notes": ["The response has local fields but no excitons, and keeps r²SCAN's own gap, which is about 3.2 eV on its k-mesh, though a mesh can miss the band edges.", "d is half of χ⁽²⁾, in Voigt's notation with x along a, y along b and z normal to both. Symmetry, and Kleinman's at low frequency, gives the entries that aren't listed, and all change sign in the inverted crystal.", "A powder's d is Kurtz and Perry's root mean square over orientations, which ignores phase matching. The largest d is a size, without its sign.", "The remaining notes are on the crystal's structure and ground state.", "The gap in r²SCAN is typically 20 to 30% too narrow, by our tests."], "structure": {"cell": {"a": 6.744, "b": 15.818, "c": 6.059, "beta": 110.32}, "sites": [["Ba", "4a", 0, 0.1539, 0], ["B", "4a", 0.0714, 0.481, 0.9009], ["B", "4a", 0.312, 0.1331, 0.5866], ["S", "4a", 0.1202, 0.2154, 0.5373], ["S", "4a", 0.2484, 0.4875, 0.7144], ["S", "4a", 0.3165, 0.0497, 0.7935], ["S", "4a", 0.4771, 0.1351, 0.4037]], "relaxed_in": "r²SCAN", "starting_structure": "a measured one from the Crystallography Open Database"}, "values": {"powder_d_pm_per_V": 7.03, "largest_d_with_pump_and_harmonic_polarised_alike_pm_per_V": 11.8, "light_polarised_for_that_d": "at θ = 53° from z and φ = 180° from x", "d_pm_per_V": {"d12": -8.2, "d13": 5.66, "d31": -5.24, "d33": 4.58, "d11": 3.65, "d32": -0.23}, "refractive_indices_for_light_polarised": {"at θ = 55° from z and φ = 0° from x": 2.043, "along b": 2.143, "at θ = 35° from z and φ = 180° from x": 2.199}, "miller_ratio_pm_per_V": 0.159}, "ground_state": {"method": "r²SCAN", "program": "dft", "energy_above_hull_meV_per_atom": 0, "magnetic_order": "none"}, "notes_on_the_results": {"notes": ["Miller's ratio is the powder's d over the cube of the mean linear susceptibility. The run bounds its own numerical error at 0.01 pm/V in an entry of d."]}, "run_times": {"this_property": ["r²SCAN DFPT Raman tensors and χ⁽²⁾ with their ground state (14 atoms, 3×3×3 k-mesh, 4×4×4 k-mesh for the density and further k-points of its own for the field's response): 71 s on 16 vCPUs (AMD EPYC)."]}}